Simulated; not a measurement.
{"material": "A free film of non-polar orthorhombic (Pbcn) HfO2 with (001) faces, 8 layers of cations thick, at its crystal's own lattice, bare", "series": ["A free film of HfO2 with faces that come from the fluorite cube's {100}, 8 layers of cations thick, at its crystal's own lattice, bare. What changes is the phase and its face.", "A free film of non-polar orthorhombic (Pbcn) HfO2 with (001) faces, at its crystal's own lattice, bare. What changes is the thickness.", "A free film of a compound in the phase non-polar orthorhombic (Pbcn) with (001) faces, 8 layers of cations thick, at its crystal's own lattice, bare. What changes is the compound."], "method": "Plane-wave PAW DFT in VASP 6.6.1, with static nuclei and a 600 eV cutoff, on a neutral periodic film of Hf16O32 with 14 Å of vacuum and a dipole correction. It was cut from the crystal's r²SCAN+rVV10 structure (indexed on a cell of 4.899, 5.708 and 5.204 Å at 90.0°, 90.0° and 90.0°), with a face of 4.899 × 5.708 Å at 90.0°. Energies are on a 2×2 k-mesh that is shifted off Γ. Levels are on a 2×2 one with Γ, which can miss a band's edge, and so are HSE06's energies, as differences from r²SCAN+rVV10's. One-shot HSE06 is HSE06's energy and levels on r²SCAN+rVV10's orbitals, without self-consistency. There is no vibrational energy, substrate or electrode. The learned potential PET-MAD, with an electrostatic term of ours, relaxed 183 arrangements of a face on 1 cut between the layers of cations, with the inside held, and then 10 whole films. It also relaxed 4 starts made from the forms that like films take at another thickness or strain, in a smaller cell or in a like compound. With steps from PET-MAD, r²SCAN+rVV10 relaxed 1 structure. No larger cell was searched, and no other phase unless this film or a like one fell into it. Every atom was free, with no symmetry. The other functionals' values are single points on that structure and on its crystal's. By our own marks, a film keeps its phase if at most a twentieth of its middle layers' bonds break, as few are new, and as vectors they lie within 0.35 Å of the crystal's on average. A bond that moves by over 1.2 Å counts as broken.", "known_errors": ["r²SCAN+rVV10's bare surface energies, as means over Wulff shapes, against 17 measured on oxides, nearly all by calorimetry on powders: 28% off on average (our mark is 25%), and 7 are too large in size; the changes between them are 79% off (mark 50%), and 37 of 49 go the right way. This missed our marks. The measurements disagree too: monoclinic ZrO2 has 3.45 J/m² by its heat of solution (Radha et al., 2009), and 1.93 by that of adsorbing water (Drazin and Castro, 2015).", "r²SCAN+rVV10's shifts of the outer atoms, against 18 from diffraction on TiO2, Al2O3, MgO and ZnO: 64% off on average (our mark is 40%), and 12 are too large in size; 16 of 18 have the right sign. This missed our marks.", "The crystals' ionisation energies in HSE06, one-shot or self-consistent, against 9 from photoemission on oxides and GaN: 7% off on average (our mark is 10%), and 3 are too large in size; the changes between them are 71% off (mark 50%), and 24 of 27 go the right way. This missed our marks.", "A search with twice the effort, from another seed, found a lower form, by over 0.02 J/m², in 0 of 40 bare films that keep their phase. The largest gain was 0.00 J/m², or 0% of their mean surface energy.", "The records give the forms so found, but a film with no such start may have missed as much.", "In PBEsol, Quantum ESPRESSO's energies for each area differ from VASP's by 1.1% on average, in 82 of our bare films.", "On average over the 348 of our bare HfO2 films that had both, one-shot HSE06 differs from self-consistent HSE06 by 0.3% in the energy for each area, +0.05 eV (+0.6%) in the ionisation energy and +0.13 eV (+2.5%) in the gap.", "Another code, our DFT code, with its own PAW files, puts the polar, antipolar and tetragonal crystals' r²SCAN+rVV10 energies over the monoclinic's within 2.1 meV per cation of VASP's, and within 3.5%."], "thickness_at_the_crystal's_density_nm": 2.08, "r²SCAN+rVV10_phase": "Of the 60 bonds that its middle has as cut, it has broken 0, and it has made 0 new. As vectors they lie 0.04 Å from the crystal's. The coordination there is 5.9. So it keeps its phase.", "energies": {"about": "The film's energy over that of its crystal, for the area of its two faces, so it's their mean.", "surface_energy_J_per_m2": {"r²SCAN+rVV10": 2.022, "r²SCAN": 1.796, "PBEsol": 1.668, "LDA": 1.873, "one-shot HSE06": 1.652, "HSE06": 1.647, "spread_as_percent_of_the_main_value": 19}, "the_compound's_usual_phase": "monoclinic (P2₁/c)", "the_film's_energy_over_that_phase's_crystal_meV_per_cation": {"r²SCAN+rVV10": 561.5, "r²SCAN": 484.5, "PBEsol": 497.1, "LDA": 593.5, "one-shot HSE06": 425.9, "HSE06": 424.9}, "its_own_crystal's_part_of_that_meV_per_cation": {"r²SCAN+rVV10": 120.4, "r²SCAN": 92.7, "PBEsol": 133.1, "LDA": 184.9, "one-shot HSE06": 65.4, "HSE06": 65.5}}, "r²SCAN+rVV10_stress": {"about": "The film's stress beyond its crystal's, as the mean of its two faces. It's positive where a face would shrink, and x is along the cell's first axis.", "surface_stress_N_per_m": {"xx": 1.26, "yy": -1.06, "xy": -0.01}}, "levels_eV": {"the_top's_vacuum_over_the_bottom's": {"r²SCAN+rVV10": 0.0, "r²SCAN": 0.0, "PBEsol": 0.0, "LDA": 0.0, "HSE06": 0.0}, "about_the_edges": "Against the vacuum beside each face. The film's own edges are its last filled and first empty levels, wherever in the film they lie. The crystal's edges are those of the bulk, placed by the mean potential at the middle layers' cations, so they leave out surface states and confinement.", "the_film's_own_edges": {"r²SCAN+rVV10": {"top": {"ionisation_energy": 6.85, "electron_affinity": 2.72}, "bottom": {"ionisation_energy": 6.84, "electron_affinity": 2.71}, "gap": 4.13}, "one-shot HSE06": {"top": {"ionisation_energy": 7.61, "electron_affinity": 2.36}, "bottom": {"ionisation_energy": 7.6, "electron_affinity": 2.36}, "gap": 5.25}, "HSE06": {"top": {"ionisation_energy": 7.57, "electron_affinity": 2.43}, "bottom": {"ionisation_energy": 7.56, "electron_affinity": 2.42}, "gap": 5.14}}, "the_crystal's_edges": {"r²SCAN+rVV10": {"top": {"ionisation_energy": 7.67, "electron_affinity": 2.3}, "bottom": {"ionisation_energy": 7.67, "electron_affinity": 2.29}, "gap": 5.38}, "one-shot HSE06": {"top": {"ionisation_energy": 8.42, "electron_affinity": 1.82}, "bottom": {"ionisation_energy": 8.42, "electron_affinity": 1.82}, "gap": 6.6}, "HSE06": {"top": {"ionisation_energy": 8.41, "electron_affinity": 1.92}, "bottom": {"ionisation_energy": 8.4, "electron_affinity": 1.92}, "gap": 6.48}}}, "r²SCAN+rVV10_structure": {"about": "Coordinations are Hoppe's effective ones, with their weighted bond lengths. An anion's charge is Bader's, with its hydrogens'. A face's anions are those down to 1.2 Å under its outer layer of cations.", "space_group_within_0.05_A": "P2_1/c", "its_cut_leaves_two_like_faces": true, "the_crystal": {"coordination": 5.9, "bond_A": 2.081, "bader_charge_e": 2.67, "anions": ["8 O on 3 cations at 2.09 Å, -1.33 e"]}, "layers_of_cations_from_the_top": {"coordination": [4.6, 5.9, 5.9, 5.9, 5.9, 5.9, 5.9, 4.6], "bond_A": [2.02, 2.077, 2.083, 2.081, 2.081, 2.083, 2.077, 2.02], "bader_charge_e": [2.59, 2.66, 2.67, 2.67, 2.67, 2.67, 2.66, 2.59]}, "spacings_between_them_A": [2.562, 2.627, 2.591, 2.614, 2.591, 2.627, 2.562], "their_changes_from_the_crystal's_percent": [-1.5, 1.0, -0.4, 0.4, -0.4, 1.0, -1.5], "each_face's_anions_and_any_foreign_ones_inside": {"top": ["2 O on 2 cations at 1.96 Å, -1.26 e", "2 O on 3 cations at 2.14 Å, -1.36 e"], "bottom": ["2 O on 2 cations at 1.96 Å, -1.26 e", "2 O on 3 cations at 2.14 Å, -1.36 e"]}, "cell_A": [[4.899, 0.0, 0.0], [0.0, 5.708, 0.0], [0.0, 0.0, 33.9]], "fractional_positions": {"O": "0.2338 0.5680 0.7936; 0.2663 0.0678 0.7935; 0.7863 0.1126 0.7454; 0.7138 0.6124 0.7453; 0.2813 0.3735 0.7163; 0.2180 0.8733 0.7162; 0.7285 0.3893 0.6652; 0.7709 0.8894 0.6652; 0.2212 0.1030 0.6418; 0.2785 0.6030 0.6418; 0.7718 0.1008 0.5886; 0.7279 0.6007 0.5886; 0.2726 0.3936 0.5649; 0.2267 0.8936 0.5649; 0.7246 0.3933 0.5117; 0.7747 0.8933 0.5117; 0.2247 0.1061 0.4883; 0.2748 0.6062 0.4883; 0.7726 0.1058 0.4351; 0.7268 0.6058 0.4350; 0.2714 0.3987 0.4114; 0.2276 0.8986 0.4114; 0.7208 0.3964 0.3582; 0.7781 0.8965 0.3582; 0.2285 0.1099 0.3348; 0.2708 0.6100 0.3348; 0.7813 0.1260 0.2838; 0.7180 0.6259 0.2837; 0.2855 0.3869 0.2547; 0.2131 0.8868 0.2546; 0.7331 0.9315 0.2065; 0.7653 0.4313 0.2064", "Hf": "0.4603 0.3258 0.7681; 0.0394 0.8255 0.7681; 0.9856 0.1664 0.6925; 0.5139 0.6664 0.6925; 0.0049 0.8168 0.6150; 0.4945 0.3168 0.6150; 0.5028 0.6776 0.5386; 0.9967 0.1776 0.5385; 0.0027 0.8218 0.4615; 0.4966 0.3218 0.4614; 0.9944 0.1826 0.3850; 0.5048 0.6827 0.3850; 0.4854 0.3330 0.3075; 0.0137 0.8330 0.3075; 0.9599 0.1739 0.2319; 0.5389 0.6736 0.2319"}}, "run_times": ["a crystal's r²SCAN+rVV10 relaxation in VASP, with steps from PET-MAD, 2 runs (12 atoms): 415 to 473 s each on 16 vCPUs (AMD EPYC).", "a search of the faces with the learned potential PET-MAD, 2 runs (48 atoms): 108 to 285 s each on 16 vCPUs (AMD EPYC, Intel Xeon).", "a film's r²SCAN+rVV10 relaxation in VASP, with steps from PET-MAD (48 atoms): 787 s on 16 vCPUs (AMD EPYC).", "relaxations with the learned potential PET-MAD (48 atoms): 35 s on 8 vCPUs (Intel Xeon).", "a film's single points in VASP, in r²SCAN+rVV10, r²SCAN, PBEsol and the LDA, with Bader's charges by critic2 (48 atoms): 765 s on 16 vCPUs (AMD EPYC).", "a film's one-shot HSE06 single point in VASP, after one in r²SCAN+rVV10 (48 atoms): 672 s on 16 vCPUs (AMD EPYC).", "a film's HSE06 single point in VASP, after one in r²SCAN+rVV10 (48 atoms): 5,530 s on 32 vCPUs (Intel Xeon).", "a crystal's single points in VASP, in r²SCAN+rVV10, r²SCAN, PBEsol and the LDA, with Bader's charges by critic2 (12 atoms): 202 s on 8 vCPUs (AMD EPYC).", "a crystal's one-shot HSE06 single point in VASP, after one in r²SCAN+rVV10, 3 runs (12 atoms): 113 to 192 s each on 8 vCPUs (AMD EPYC).", "a crystal's HSE06 single point in VASP, after one in r²SCAN+rVV10 (12 atoms): 413 s on 16 vCPUs (Intel Xeon).", "a crystal's single points in VASP, in r²SCAN+rVV10, r²SCAN, PBEsol and the LDA, with Bader's charges by critic2, 2 runs (12 atoms): 176 to 228 s each on 16 vCPUs (AMD EPYC).", "a crystal's HSE06 single point in VASP, after one in r²SCAN+rVV10, 2 runs (12 atoms): 583 to 905 s each on 32 vCPUs (AMD EPYC)."]}